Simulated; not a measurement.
{"formula": "Y2AuSi2", "space_group": "P4/mbm", "property": "electric field gradients and quadrupole couplings", "method": {"name": "r²SCAN", "program": "dft", "known_error": "These runs use's own PAW data, which differ from the ground state's."}, "notes": ["The gradients are for atoms at rest. Vzz is the tensor's principal value of largest size. A coupling is the size of eQVzz/h, for the isotope's tabulated quadrupole moment Q (Stone, IAEA, INDC(NDS)-0833, 2021).", "Spin–orbit coupling is left out, which can move the gradients at and beside Au. In our tests it moved some heavy elements' by next to nothing, and Bi's in Bi₂Se₃ by over half."], "caution": "Some of these results are doubtful; see the notes after them.", "values": {"sites": {"Y": {"Vzz_1e21_V_per_m2": -4.55, "asymmetry": 0.84}, "Au": {"Vzz_1e21_V_per_m2": -2.98, "asymmetry": 0.0, "Vzz_axis": "along c", "isotope": "197Au", "quadrupole_coupling_size_MHz": 39.4, "highest_NQR_line_MHz": 19.7}, "Si": {"Vzz_1e21_V_per_m2": -4.52, "asymmetry": 0.43}}}, "structure": {"cell": {"a": 6.858, "c": 4.319}, "sites": [["Y", "4g", 0.1752, 0.6752, 0], ["Au", "2b", 0, 0, 0.5], ["Si", "4h", 0.3767, 0.8767, 0.5]], "relaxed_in": "r²SCAN", "starting_structure": "a calculated one from the Alexandria database"}, "ground_state": {"method": "r²SCAN", "program": "dft", "energy_above_hull_meV_per_atom": 67, "magnetic_order": "none"}, "notes_on_the_results": {"notes": ["By Löwdin's projections in the DFT code, Au's d orbitals hold 9.55 electrons, and dxy + dx²−y² − (dxz + dyz)/2 − dz² is −0.06, with z along the axis of Vzz. These counts move charge from anions to cations, so they compare only between sites with like neighbours, and to about 0.03 electron. A positive imbalance makes Vzz more positive, but uneven p orbitals, which aren't counted, often outweigh it.", "The gradient at Au is less sure than the known error says. Those of linear gold(I) were 11 to 38% too small, and those of square-planar gold(III) up to 1.9 mm/s off, most of all where the measured one is near zero.", "At Y and Si, a coarser mesh of k-points may change the gradient by up to a quarter, or by 0.04 × 10²¹ V/m² where it is small.", "Where the asymmetry is near 1, Vzz's sign and axis say little.", "The remaining notes are on the crystal's structure and ground state.", "Another structure of this formula, one from Alexandria in space group C2/m, lies 24 meV per atom below the crystal."]}, "run_times": {"this_property": ["r²SCAN single point with electric field gradients (10 atoms, 1,944 k-points): 1.8 min on 4 vCPUs (Intel Xeon).", "r²SCAN single point with electric field gradients on a coarser k-mesh as a check (10 atoms, 900 k-points): 38 s on 4 vCPUs (Intel Xeon).", "r²SCAN single point (10 atoms, 400 k-points): 17 s on 4 vCPUs (AMD EPYC).", "Together these used 11 vCPU-minutes."]}}